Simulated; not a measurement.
{"formula": "RbEuTiO4", "space_group": "P4/nmm", "property": "band gap", "method": {"name": "HSE06, without phonons or spin–orbit coupling", "program": "dft", "known_error": "We have no test on trivalent europium, whose empty 4f level may set the gap, and in our tests on three chalcogenides of divalent europium, whose gaps start from 4f levels, HSE06 was 1 to 1.5 eV narrower than the measured gap."}, "notes": ["The least direct gap is taken within one spin.", "HSE06's band edges were sought on its k-mesh, at points where the ground state's bands lie at or near their edges, and where its own levels pointed to a narrower gap. So a place that symmetry doesn't fix is usually taken from those bands, and is only rough.", "HSE06 with spin–orbit coupling isn't set up here for magnets.", "Spin–orbit coupling, which is left out, splits a partly filled f shell, and may change this gap markedly.", "Coordinates of k are in the reciprocal axes of the conventional cell.", "The remaining notes are on the crystal's structure and ground state.", "r²SCAN puts Eu's filled 4f levels too high, which narrows the gap of a compound of divalent Eu or closes it, and its volume can be 5% too small. It also binds trivalent Eu too weakly, by about 0.6 eV for each Eu atom beyond its usual error, in our test against measurement.", "r²SCAN can choose the wrong magnetic order, or give one to a crystal that really has none."], "caution": "The crystal's structure or ground state is in some doubt; see the notes after the results.", "structure": {"origin_choice": 2, "cell": {"a": 3.856, "c": 13.488}, "sites": [["Rb", "2c", 0.25, 0.25, 0.0958], ["Eu", "2c", 0.25, 0.25, 0.4], ["Ti", "2c", 0.25, 0.25, 0.7399], ["O", "2c", 0.25, 0.25, 0.5635], ["O", "2c", 0.25, 0.25, 0.8693], ["O", "4f", 0.75, 0.25, 0.2887]], "relaxed_in": "r²SCAN", "starting_structure": "a guess, made by putting other elements into a structure that a learned potential had relaxed, and scaling its cell"}, "values": {"band_gap_eV": 2.82, "gap_type": "indirect, but nearly direct", "valence_top_at": "A", "conduction_bottom_at": "near k = (0.33, 0.33, 0)", "least_direct_gap_eV": 2.83, "least_direct_gap_at": "A", "band_gap_with_spin_orbit_eV": null}, "ground_state": {"method": "r²SCAN", "program": "dft", "energy_above_hull_meV_per_atom": null, "band_gap_eV": 0.28, "magnetic_order": "ferromagnetic", "kind_of_order_is_decided_in_this_method": false}, "notes_on_the_results": {"notes": ["Both edges belong to the majority spin.", "HSE06 was started in more than one way, since it can stay in whichever state of an open shell it begins with.", "The run that is given began from the filling of the orbitals that the r²SCAN ground state began from, with a U on the d or f orbitals in its semilocal first stage alone.", "It ends 1.2 meV per atom below the state that HSE06 reaches from r²SCAN's moments alone, on the same structure.", "Another state of the electrons lies only 1.2 meV per atom above this one in HSE06, and has a gap of about 2.6 eV, so the result hangs on a very small difference in energy.", "The ground state has less symmetry than the structure that is given, so an edge may lie at only some of the k-points that this structure makes equivalent.", "The remaining notes are on the crystal's structure and ground state.", "Its Eu has a moment of about 6 μB, which marks it as trivalent, or nearly so. The real trivalent ion has no moment in its ground state, since its orbital moment, which is left out here, cancels its spin. r²SCAN also puts its one empty majority-spin 4f level at or just above the Fermi level, which closes any real gap or makes it far too narrow.", "The magnetic order is undecided, since the lowest states are too close to rank with confidence.", "An order of the f orbitals shifts atoms by up to 0.09 Å, which is averaged out in the structure that is given.", "The f electrons can settle in several states here, and a plain start needn't reach the lowest. So after a first relaxation and search of the magnetic orders, the DFT code searched for it, on coarse settings and with no symmetry imposed. The r²SCAN structure and order were then found again, starting from that search's orbitals, which may have less symmetry than the structure that is given. A lower state may still exist, as in a larger cell. The crystal isn't compared with competing phases, since their orbitals weren't searched in that way."]}, "run_times": {"this_property": ["HSE06 single point with band energies, 4 runs (14 atoms, 36 k-points, bands at 7 k-points, spin-polarised): 9.4 to 15 min each on 16 vCPUs (Intel Xeon), summing to 45 min.", "PBEsol+U single point (14 atoms, 18 k-points, spin-polarised): 74 s on 4 vCPUs (Intel Xeon).", "PBEsol+U single point (14 atoms, 18 k-points, spin-polarised): 15 s on 16 vCPUs (Intel Xeon).", "PBEsol+U search for the lowest filling of the orbitals (14 atoms, 18 k-points, spin-polarised, light settings): 2.4 min on 4 vCPUs (Intel Xeon).", "Together these used 12 vCPU-hours."]}}